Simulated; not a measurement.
{"formula": "CaY2PdO6", "space_group": "P2_1/c", "property": "band gap", "method": {"name": "HSE06, without phonons or spin–orbit coupling, but for the values that name the coupling", "program": "dft", "known_error": "We have no test on such crystals, and in our tests on nine compounds of Pd, Pt or Ir without moments, none an oxide, fluoride or chloride, HSE06 missed the measured gap by 0.3 eV on average, either way."}, "notes": ["If this gap lies between the filled and the empty d levels of Pd, excitations within that shell can absorb light far below it.", "Coordinates of k are in the reciprocal axes of the conventional cell."], "caution": "The crystal's structure or ground state is in some doubt; see the notes after the results.", "values": {"band_gap_eV": 3.53, "gap_type": "indirect", "valence_top_at": "zone-boundary point k = (0.5, 0, −1)", "conduction_bottom_at": "zone-boundary point k = (0.5, 0.5, −0.5)", "least_direct_gap_eV": 3.66, "least_direct_gap_at": "zone-boundary point k = (0.5, 0.5, −0.5)", "band_gap_with_spin_orbit_eV": 3.52}, "structure": {"cell": {"a": 5.441, "b": 5.82, "c": 9.636, "beta": 124.69}, "sites": [["Y", "4e", 0.2643, 0.066, 0.7421], ["Ca", "2a", 0, 0, 0], ["Pd", "2d", 0.5, 0, 0.5], ["O", "4e", 0.1309, 0.0724, 0.2698], ["O", "4e", 0.2554, 0.6765, 0.0567], ["O", "4e", 0.4132, 0.2121, 0.0826]], "relaxed_in": "r²SCAN", "starting_structure": "a guess, made by putting other elements into a known structure and scaling its cell"}, "ground_state": {"method": "r²SCAN", "program": "dft", "energy_above_hull_meV_per_atom": 62, "band_gap_eV": 2.16, "magnetic_order": "none"}, "notes_on_the_results": {"notes": ["The gap with spin–orbit coupling is HSE06's, less the 0.01 eV that the coupling takes from the gap in r²SCAN on this structure.", "The remaining notes are on the crystal's structure and ground state.", "The crystal's relaxation moved far from the starting structure."]}, "run_times": {"this_property": ["HSE06 single point with band energies (20 atoms, 36 k-points, bands at 6 k-points): 40 s on 16 vCPUs (AMD EPYC).", "r²SCAN+SOC single point with band energies (20 atoms, 36 k-points, with a search for the band edges over many further k-points): 26 s on 16 vCPUs (AMD EPYC).", "Together these used 18 vCPU-minutes.", "Of these, the runs added for a study of the band edges with spin–orbit coupling (methods run: r²SCAN+SOC) used 6.9 vCPU-minutes.", "A calculation may also rest on runs that weren't added for it."]}}